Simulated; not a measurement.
{"property": "adsorption energy beyond DFT", "adsorbate": "H2S", "adsorbate_name": "hydrogen sulfide", "adsorbate_formula": "H2S", "surface": "TiN(111), with a full layer of O in the places of the next N", "series": ["Adsorption of the hydrides of Si, P, S and Cl on TiN(111), with a full layer of O in the places of the next N, changing the element", "Adsorption of H2S and the thiols, RSH, on TiN(111), with a full layer of O in the places of the next N, changing the group R", "Adsorption of H2S on TiN(111), changing how the surface is ended"], "definition": "The energy of the slab with one adsorbate, less those of the relaxed clean slab and the free adsorbate, so that a negative one means binding. It has no zero-point, thermal or spin–orbit term.", "slab": "The slab was cut from the bulk crystal, with 7 atomic layers, of which 4 are Ti. The lowest 3 are held at the bulk's places. A held layer of O covers its back. Its cell has 48 Ti, 36 N and 24 O, and one adsorbate on one side, which is 1.08 per nm².", "structures": "A value beyond DFT is from single points on r²SCAN+rVV10's lattice and structures, and not at its own minimum. The structure with the adsorbate is the lowest found in which it stays whole, from poses that learned potentials proposed. No atom of it is within bonding distance of the surface, and it has no ordinary hydrogen bond.", "methods": {"RPA": "Exact exchange and the RPA's correlation on PBEsol's orbitals, with PAW, cutoffs of 570 eV for the orbitals and 200 eV for the response, and the DFT code's own corrections for that cutoff and for the mesh. It takes the whole slab, without spin, in a cell 26 Å high, with a shifted 2×2 mesh, and the free adsorbate in a box. The slab has Fermi–Dirac smearing of 0.1 eV.", "the functionals": "Plane-wave PAW DFT, with a dipole correction and Gaussian smearing of 0.2 eV, extrapolated to none. r²SCAN+rVV10 relaxed the slabs at a cutoff of 570 eV with a shifted 2×2 mesh, and their energies are single points with a shifted 3×3 mesh. rev-vdW-DF2 and vdW-DF2 each relaxed the lowest structure and its references again, with no search of its own (so a looser form may be lower in it) and with the slab scaled to its own lattice, at 510 eV (570 for vdW-DF2). The free adsorbate is in a box, at Γ with 0.01 eV of smearing. The DFT code's cutoffs are the middle of a smooth edge, and its single points have its search for lower electronic states. The slab's runs have no spin."}, "known_errors": {"beyond DFT": "This sort of face and adsorbate is unchecked against measurements. In tests of convergence alone, a finer mesh or a higher response cutoff moved the RPA by 0.01 eV (1%) on average.", "the functionals": "This sort of face wasn't checked against measurements. On others r²SCAN+rVV10 mostly bound small adsorbates too strongly, with mean errors of 23% for atoms, radicals and CO on bare metals, 31% for other molecules there and 41% on bare conducting compounds. Against the RPA on its own structures, on Cu, Ru, Mo and TiN, r²SCAN+rVV10 bound molecules more strongly by 0.42 eV on average (44%, in 38 cases), and atoms and radicals by 0.45 eV (12%, in 17). rev-vdW-DF2 did so by 21% and 13%. In 70 random cases, two searches that were at least as thorough as this one differed by over 0.05 eV in five (by up to 1.2 eV, or about 50%), and in a sixth only one of them found a minimum with the molecule whole. So a lower structure is missed in a few per cent or more. In 25 cases, 1.3 to 2 times the area moved the energy by 0.02 eV on average (1%), and 0.19 at most. On ten metallic faces two more held layers moved CO's and O's energies by 0.06 eV on average (2%), and by 0.13 at most."}, "notes": ["The full, ordered layer is an idealised ending."], "adsorption_energy_eV": {"RPA": -0.13, "r²SCAN+rVV10": -0.18, "rev-vdW-DF2": -0.16, "vdW-DF2": -0.19}, "agreement": "All the methods agree on the sign.", "structure": {"about": "In Å, from the slab's nearest atom, with z along the outward normal.", "cell_ang": [[10.347, 0.0, 0.0], [-5.174, 8.961, 0.0], [0.0, 0.0, 26.0]], "adsorbate": ["S -0.73 2.40 2.94", "H -0.45 1.27 2.28", "H -1.19 1.72 4.00"], "nearest_atoms_of_the_slab": ["O 0.00 0.00 0.00", "O 0.00 2.98 -0.01", "O -2.59 1.49 -0.01", "Ti 0.87 1.50 -0.95", "Ti -1.71 0.00 -0.94", "O 2.59 1.49 -0.01", "Ti -1.72 2.99 -0.91", "O -2.58 4.48 -0.01", "O -2.59 -1.50 -0.01", "Ti 0.87 -1.48 -0.93"]}, "run_times": ["the RPA on PBEsol's orbitals, in the DFT code, 3 runs (3 to 111 atoms): 19 to 188 s each on one H200."]}